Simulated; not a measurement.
{"material": "Pm-3m LaSn₃(110) on P4₂/mnm IrO₂(110)", "family": "joints between two conductors", "design": {"substrate": "IrO2", "film": "LaSn3", "fit": 1}, "method": "One abrupt interface between two stoichiometric slabs in vacuum, at 0 K, with the film strained to the substrate. Indices are on the axes of each space group's standard setting. Each crystal was relaxed beforehand in r²SCAN+rVV10 in VASP. The learned potential PET-MAD ranked its faces and endings, and with D3 chose the arrangement, and but for magnetic metals and some other magnets set the film's thinning and inner displacements and each slab's far face, which DFT holds as they are. r²SCAN+rVV10 in our DFT code (PAW, 480 eV, dipole correction) relaxed up to 6 Å on each side of the interface, and the same atoms of each slab alone, for up to three pairs of endings. The values are those of the pair with the highest work of separation less the cost of its two cuts, which is the potential's less what the bare slabs gain in DFT.", "check_against_measurements": {"summary": "The works were compared with published values for 30 pairs. The 6 pairs of solid elements, whose values rest on estimated surface energies, were 0.27 J/m² off (root mean square), but the 24 of a metal on a carbide, nitride or boride, mostly measured as liquid drops and then raised by 28% (the median by which the solid metals' calculated surface energies exceed their liquids' measured surface tensions), were 1.3 J/m² too high on average, and their differences hardly beat predicting none (1.15 against 1.26 J/m²). The work functions of 41 faces, nearly all of elements, were 0.31 eV off, and 0.11 eV too low on average. Works between other compounds, and the distance, are unchecked. About a fifth of the library was added after this comparison: most of its magnets, ordered alloys and semimetals, every crystal of over 24 atoms, and those with Pr, Nd or a noble gas.", "properties": {"work of separation": {"bar": "missed, with an error in a change of 1.18 J/m², against a bar of 0.45 and 1.44 for predicting no change", "least_change_taken_as_resolved": "1.45 J/m²"}, "contact potential": {"bar": "missed, with an error in a change of 0.41 eV, against a bar of 0.30 and 0.82 for predicting no change", "least_change_taken_as_resolved": "0.45 eV"}}}, "warnings": ["Nothing tests how far the two crystals would react in time, or whether this interface could be grown. Other faces, endings or oxygen contents can give very different values."], "caution": "Some of these results are doubtful; see the notes after them.", "substrate": {"formula": "IrO2", "space_group": "P4_2/mnm", "lattice_lengths_A": [4.47, 4.47, 3.159], "face": "(110)", "cells_in_the_ending": 1, "outer_planes_before_relaxing": "O, Ir₂O₂ at 1.2 Å, O at 2.4 Å", "on_the_relaxed_bare_face": "each element's outermost atom lies at a depth of 0.0 Å for O and 1.2 Å for Ir", "bare_work_function_eV": 6.05}, "film": {"formula": "LaSn3", "space_group": "Pm-3m", "lattice_lengths_A": [4.781, 4.781, 4.781], "face": "(110)", "cells_in_the_ending": 1, "outer_planes_before_relaxing": "LaSn, Sn₂ at 1.7 Å", "on_the_relaxed_bare_face": "each element's outermost atom lies at a depth of 0.0 Å for Sn and 0.4 Å for La", "note": "The lattice lengths are the unstrained crystal's, and the bare levels the strained film's.", "bare_work_function_eV": 3.34}, "fit": "3 cells of LaSn₃(110) on 5 of IrO₂(110), with [1-10] along [1-11], in 99.8 Å² and 168 atoms; the film is strained by +4.5% and −1.5% in the plane and −0.6% along its normal", "values": {"work_of_separation_J_per_m2": 2.95, "shortest_distance_across_A": 2.18, "contact_potential_eV": -2.72}, "standard_errors": {"work_of_separation_J_per_m2": 0.06, "contact_potential_eV": 0.28}, "definitions": {"work_of_separation_J_per_m2": "The energy to part the interface into two relaxed slabs, with the film still strained.", "shortest_distance_across_A": "The shortest distance between an atom of the substrate and one of the film.", "contact_potential_eV": "The film's work function less the substrate's, on the bare faces that join.", "standard_errors": "Rough allowances for tied endings, a field in a slab, charge in r²SCAN's bands or a semimetal's gap on the k-mesh. They aren't statistical, and leave out the method's own error."}, "search": ["the learned potential PET-MAD, with D3's dispersion, relaxed 30 placings of 3 pairs of endings, and has a work of separation of 2.80 J/m² for this one", "IrO₂ ends, before relaxing and in one cell of its face, in O, Ir₂O₂ at 1.2 Å, O at 2.4 Å", "LaSn₃ ends, before relaxing and in one cell of its face, in LaSn, Sn₂ at 1.7 Å"], "other_endings": ["in the same DFT with LaSn₃ ending in Sn, LaSn at 1.7 Å (the cut goes through a plane of Sn₂, and leaves it partly filled, with Sn), which ranks 0.13 J/m² behind: contact potential −2.16 eV and work of separation 2.84 J/m², with a bare work function of 3.89 eV for LaSn₃ and Sn–O nearest across (its joined cell's furthest atom, of Sn, moved 2.78 Å; less sure, for a rearranged joined cell, a rearranged bare slab and a slab that may have changed form)", "in the same DFT with LaSn₃ ending in Sn₂, LaSn at 1.7 Å, which ranks 0.56 J/m² behind: contact potential −1.85 eV and work of separation 2.38 J/m², with a bare work function of 4.21 eV for LaSn₃ and Sn–O nearest across (its joined cell's furthest atom, of La, moved 2.50 Å; less sure, for a rearranged joined cell and a slab that may have changed form)", "another pair of endings ties with the first, in this ranking or in the potential's alone, so its values could have come first"], "bonding": "shortest distance across 2.18 Å (Sn–O, the film's atom first); contacts within 1.17 times their covalent radii and 0.7 Å of both atoms' shortest: Sn–O 4.0 per nm² at 2.18–2.33 Å, La–O 9.0 per nm² at 2.30–2.51 Å, Sn–Ir 4.0 per nm² at 2.65–2.75 Å, La–Ir 3.0 per nm² at 2.87–2.91 Å", "structure": {"cell_A": [[3.159, 6.322, 0.0], [-12.635, 6.322, 0.0], [0.0, 0.0, 38.4]], "symbols": "O Ir Ir O O O O Ir Ir O O O O Ir Ir O O O O Ir Ir O O O O Ir Ir O O O O Ir Ir O O O O Ir Ir O O O O Ir Ir O O O O Ir Ir O O O O Ir Ir O O O O Ir Ir O O O O Ir Ir O O O O Ir Ir O O O O Ir Ir O O O O Ir Ir O O O O Ir Ir O O O O Ir Ir O O O O Ir Ir O O O O Ir Ir O O O O Ir Ir O O O Sn Sn La Sn Sn Sn La Sn Sn Sn La Sn Sn Sn La Sn Sn Sn La Sn Sn Sn La Sn Sn Sn La Sn Sn Sn La Sn Sn Sn La Sn Sn Sn La Sn Sn Sn La Sn Sn Sn La Sn", "substrate_atoms": 120, "positions_from_the_learned_potential_A": [[-9.48, 6.34, 6.79], [-9.48, 9.5, 8.02], [-7.9, 6.34, 7.94], [-7.9, 8.3, 7.9], [-7.9, 10.7, 7.9], [-9.48, 6.33, 9.19], [-9.48, 9.46, 9.94], [-9.48, 6.32, 11.13], [-7.9, 9.48, 11.14], [-7.9, 11.43, 11.13], [-7.9, 7.53, 11.14], [-9.48, 9.48, 12.36], [-9.48, 6.32, 13.1], [-9.47, 9.48, 14.32], [-7.89, 6.31, 14.33], [-7.89, 8.26, 14.31], [-7.9, 10.69, 14.32], [-9.48, 6.31, 15.52], [-9.46, 9.45, 16.27], [-9.48, 6.26, 17.58], [-7.91, 9.42, 17.54], [-7.88, 11.36, 17.59], [-7.94, 7.49, 17.6], [-9.58, 9.45, 18.84], [-6.32, 6.34, 6.79], [-6.32, 9.5, 8.02], [-4.74, 6.34, 7.94], [-4.74, 8.3, 7.9], [-7.9, 4.38, 7.9], [-6.32, 6.33, 9.19], [-6.32, 9.46, 9.94], [-6.32, 6.32, 11.13], [-4.74, 9.48, 11.14], [-7.9, 5.11, 11.13], [-4.74, 7.53, 11.14], [-6.32, 9.48, 12.36], [-6.32, 6.32, 13.1], [-6.32, 9.47, 14.32], [-4.74, 6.32, 14.34], [-4.74, 8.27, 14.32], [-7.9, 4.36, 14.33], [-6.32, 6.29, 15.55], [-6.33, 9.41, 16.3], [-6.32, 6.33, 17.66], [-4.72, 9.39, 17.49], [-7.89, 5.06, 17.61], [-4.7, 7.47, 17.6], [-6.29, 9.32, 18.87], [-3.16, 6.34, 6.79], [-6.32, 3.18, 8.02], [-1.58, 6.34, 7.94], [-1.58, 8.3, 7.9], [-4.74, 4.38, 7.9], [-3.16, 6.33, 9.19], [-3.16, 9.46, 9.94], [-3.16, 6.32, 11.13], [-4.74, 3.16, 11.14], [-4.74, 5.11, 11.13], [-1.58, 7.53, 11.14], [-3.16, 9.48, 12.36], [-3.16, 6.32, 13.1], [-3.16, 9.48, 14.31], [-1.59, 6.33, 14.33], [-1.58, 8.28, 14.31], [-4.74, 4.37, 14.32], [-3.16, 6.35, 15.54], [-3.15, 9.46, 16.27], [-3.13, 6.26, 17.63], [-4.72, 3.22, 17.47], [-4.75, 5.13, 17.6], [-1.54, 7.52, 17.56], [-3.14, 9.46, 18.81], [-0.0, 0.02, 6.79], [-0.0, 3.18, 8.02], [-11.06, 6.34, 7.94], [-11.06, 8.3, 7.9], [1.58, 4.38, 7.9], [-0.0, 0.01, 9.19], [-0.0, 3.14, 9.94], [-9.48, 12.64, 11.13], [-11.06, 9.48, 11.14], [1.58, 5.11, 11.13], [-11.06, 7.53, 11.14], [0.0, 3.16, 12.36], [0.0, 0.0, 13.1], [-0.0, 3.16, 14.3], [-11.06, 6.32, 14.34], [-11.05, 8.27, 14.31], [1.58, 4.37, 14.34], [0.0, 0.03, 15.55], [-0.02, 3.08, 16.24], [-9.49, 12.54, 17.65], [1.56, 3.13, 17.44], [1.55, 5.05, 17.5], [-11.07, 7.46, 17.58], [0.01, 3.12, 18.76], [-0.0, 6.34, 6.79], [-3.16, 3.18, 8.02], [1.58, 6.34, 7.94], [-1.58, 1.98, 7.9], [-1.58, 4.38, 7.9], [-0.0, 6.33, 9.19], [-3.16, 3.14, 9.94], [0.0, 6.32, 11.13], [-1.58, 3.16, 11.14], [-1.58, 5.11, 11.13], [-1.58, 1.21, 11.14], [-3.16, 3.16, 12.36], [0.0, 6.32, 13.1], [-3.16, 3.16, 14.31], [1.59, 6.32, 14.33], [-1.58, 1.95, 14.29], [-1.58, 4.37, 14.31], [-0.0, 6.37, 15.51], [-3.14, 3.16, 16.27], [0.03, 6.27, 17.5], [-1.55, 3.12, 17.5], [-1.53, 5.06, 17.49], [-1.58, 1.15, 17.66], [-3.1, 3.33, 18.87], [-0.98, 2.96, 31.61], [0.89, 6.68, 31.6], [-10.58, 10.09, 30.1], [-12.16, 6.92, 30.15], [0.72, 6.35, 28.41], [-0.81, 3.28, 28.41], [-12.15, 6.92, 26.78], [-10.57, 10.08, 26.78], [-0.83, 3.23, 25.1], [0.75, 6.39, 25.1], [-10.57, 10.07, 23.38], [-12.17, 6.95, 23.41], [0.89, 6.57, 21.84], [-1.07, 3.12, 21.84], [-11.41, 7.9, 19.89], [-9.88, 11.23, 20.02], [-5.19, 5.07, 31.61], [-3.33, 8.79, 31.6], [-2.15, 5.87, 30.1], [-3.74, 2.71, 30.15], [-3.49, 8.46, 28.41], [-5.02, 5.39, 28.41], [-3.73, 2.71, 26.78], [-2.15, 5.87, 26.78], [-5.05, 5.34, 25.1], [-3.47, 8.5, 25.1], [-2.13, 5.84, 23.45], [-3.71, 2.67, 23.44], [-3.62, 8.52, 22.09], [-5.16, 4.96, 21.95], [-1.39, 8.08, 19.85], [-2.91, 5.15, 20.04], [-9.41, 7.17, 31.61], [-7.54, 10.9, 31.6], [-6.36, 7.98, 30.1], [-7.95, 4.82, 30.15], [-7.7, 10.56, 28.41], [-9.23, 7.5, 28.41], [-7.94, 4.81, 26.78], [-6.36, 7.97, 26.78], [-9.26, 7.45, 25.1], [-7.68, 10.61, 25.1], [-6.38, 8.02, 23.51], [-7.96, 4.85, 23.51], [-7.57, 10.94, 21.9], [-9.0, 7.27, 21.88], [-7.93, 4.57, 19.94], [-6.23, 7.48, 20.11]], "relaxed_positions_A": [[-9.48, 6.34, 6.79], [-9.48, 9.5, 8.02], [-7.9, 6.34, 7.94], [-7.9, 8.3, 7.9], [-7.9, 10.7, 7.9], [-9.48, 6.33, 9.19], [-9.48, 9.46, 9.94], [-9.48, 6.32, 11.13], [-7.9, 9.48, 11.14], [-7.9, 11.43, 11.13], [-7.9, 7.53, 11.14], [-9.48, 9.48, 12.36], [-9.48, 6.32, 13.1], [-9.47, 9.49, 14.31], [-7.9, 6.32, 14.32], [-7.9, 8.27, 14.31], [-7.89, 10.7, 14.32], [-9.48, 6.31, 15.5], [-9.45, 9.48, 16.26], [-9.47, 6.31, 17.66], [-7.89, 9.47, 17.5], [-7.86, 11.41, 17.54], [-7.93, 7.53, 17.6], [-9.5, 9.54, 18.79], [-6.32, 6.34, 6.79], [-6.32, 9.5, 8.02], [-4.74, 6.34, 7.94], [-4.74, 8.3, 7.9], [-7.9, 4.38, 7.9], [-6.32, 6.33, 9.19], [-6.32, 9.46, 9.94], [-6.32, 6.32, 11.13], [-4.74, 9.48, 11.14], [-7.9, 5.11, 11.13], [-4.74, 7.53, 11.14], [-6.32, 9.48, 12.36], [-6.32, 6.32, 13.1], [-6.32, 9.48, 14.32], [-4.74, 6.33, 14.32], [-4.74, 8.28, 14.32], [-7.9, 4.37, 14.32], [-6.33, 6.3, 15.53], [-6.32, 9.43, 16.28], [-6.32, 6.36, 17.63], [-4.72, 9.42, 17.47], [-7.89, 5.09, 17.64], [-4.7, 7.51, 17.56], [-6.3, 9.38, 18.82], [-3.16, 6.34, 6.79], [-6.32, 3.18, 8.02], [-1.58, 6.34, 7.94], [-1.58, 8.3, 7.9], [-4.74, 4.38, 7.9], [-3.16, 6.33, 9.19], [-3.16, 9.46, 9.94], [-3.16, 6.32, 11.13], [-4.74, 3.16, 11.14], [-4.74, 5.11, 11.13], [-1.58, 7.53, 11.14], [-3.16, 9.48, 12.36], [-3.16, 6.32, 13.1], [-3.16, 9.49, 14.31], [-1.58, 6.34, 14.32], [-1.58, 8.29, 14.3], [-4.74, 4.38, 14.31], [-3.16, 6.37, 15.52], [-3.15, 9.48, 16.26], [-3.14, 6.31, 17.59], [-4.74, 3.25, 17.44], [-4.77, 5.16, 17.51], [-1.56, 7.56, 17.63], [-3.13, 9.5, 18.79], [-0.0, 0.02, 6.79], [-0.0, 3.18, 8.02], [-11.06, 6.34, 7.94], [-11.06, 8.3, 7.9], [1.58, 4.38, 7.9], [-0.0, 0.01, 9.19], [-0.0, 3.14, 9.94], [-9.48, 12.64, 11.13], [-11.06, 9.48, 11.14], [1.58, 5.11, 11.13], [-11.06, 7.53, 11.14], [0.0, 3.16, 12.36], [0.0, 0.0, 13.1], [0.0, 3.17, 14.3], [-11.05, 6.33, 14.32], [-11.05, 8.28, 14.3], [1.58, 4.38, 14.32], [0.01, 0.06, 15.52], [-0.01, 3.13, 16.24], [-9.48, 12.61, 17.59], [1.57, 3.21, 17.42], [1.58, 5.13, 17.32], [-11.05, 7.53, 17.57], [-0.01, 3.27, 18.79], [-0.0, 6.34, 6.79], [-3.16, 3.18, 8.02], [1.58, 6.34, 7.94], [-1.58, 1.98, 7.9], [-1.58, 4.38, 7.9], [-0.0, 6.33, 9.19], [-3.16, 3.14, 9.94], [0.0, 6.32, 11.13], [-1.58, 3.16, 11.14], [-1.58, 5.11, 11.13], [-1.58, 1.21, 11.14], [-3.16, 3.16, 12.36], [0.0, 6.32, 13.1], [-3.15, 3.17, 14.31], [1.58, 6.33, 14.32], [-1.58, 1.96, 14.3], [-1.57, 4.38, 14.31], [-0.0, 6.4, 15.52], [-3.15, 3.17, 16.25], [0.02, 6.31, 17.61], [-1.58, 3.17, 17.47], [-1.57, 5.11, 17.44], [-1.57, 1.21, 17.65], [-3.13, 3.33, 18.78], [-1.16, 2.51, 31.75], [0.71, 6.23, 31.74], [-10.75, 9.63, 30.24], [-12.34, 6.47, 30.29], [0.55, 5.9, 28.55], [-0.99, 2.83, 28.55], [-12.33, 6.47, 26.92], [-10.75, 9.63, 26.92], [-1.01, 2.78, 25.24], [0.57, 5.94, 25.24], [-10.75, 9.67, 23.64], [-12.36, 6.48, 23.5], [0.02, 5.06, 20.06], [-1.2, 2.32, 22.02], [-11.15, 7.96, 19.82], [-9.69, 11.37, 19.94], [-5.37, 4.61, 31.75], [-3.5, 8.34, 31.74], [-2.33, 5.42, 30.24], [-3.92, 2.25, 30.29], [-3.67, 8.0, 28.55], [-5.2, 4.94, 28.55], [-3.91, 2.25, 26.92], [-2.33, 5.41, 26.92], [-5.22, 4.88, 25.24], [-3.64, 8.05, 25.24], [-2.29, 5.39, 23.53], [-3.86, 2.19, 23.5], [-3.88, 7.93, 21.94], [-5.25, 4.66, 22.03], [-1.35, 8.14, 19.92], [-3.16, 5.29, 20.03], [-9.58, 6.72, 31.75], [-7.72, 10.44, 31.74], [-6.54, 7.53, 30.24], [-8.13, 4.36, 30.29], [-7.88, 10.11, 28.55], [-9.41, 7.04, 28.55], [-8.12, 4.36, 26.92], [-6.54, 7.52, 26.92], [-9.44, 6.99, 25.24], [-7.86, 10.15, 25.24], [-6.58, 7.52, 23.59], [-8.09, 4.29, 23.59], [-7.83, 10.41, 21.92], [-9.45, 6.76, 22.24], [-7.96, 4.58, 19.97], [-6.34, 7.51, 20.09]], "largest_force_eV_per_A": 0.152}, "notes_on_the_results": {"warnings": ["The joined cell has rearranged, moving an atom of Sn in LaSn₃ by 2.1 Å, and another search could end elsewhere."]}, "run_times": ["structure search with the learned potential PET-MAD and D3 (168 atoms): 585 s on 16 vCPUs (AMD EPYC).", "r²SCAN+rVV10 relaxation of a slab in our DFT code, 7 runs (48 to 168 atoms): 49 to 1,277 s each on 16 vCPUs (AMD EPYC).", "r²SCAN+rVV10 single point of a slab in our DFT code, 7 runs (48 to 168 atoms): 47 to 480 s each on 16 vCPUs (AMD EPYC, Intel Xeon)."]}